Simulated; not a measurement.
{"formula": "Ca3Pd2Sn4", "space_group": "C2/m", "property": "relaxed structure and formation energy", "method": {"name": "r²SCAN", "program": "dft", "known_error": "On alloys and other crystals with few anions or none in our tests, it missed measured formation enthalpies by 0.05 eV per atom and volumes by 1.5% on average. Its competing phases and elements may have used any of our builds. Put on one zero, their energies agreed within 0.13 meV per atom in nine of ten, but about one magnetic run in fifty ended in another state."}, "notes": ["The values with spin–orbit coupling rest on a further run, with no atom moved. All the others leave it out.", "The hull is built from a list of measured and predicted phases of these elements, in the same method. Most of those were relaxed by a learned potential and then loosely by DFT, which in a few left the potential's cell as it was.", "In our tests the cohesive energies of 22 transition metals missed by 0.4 eV per atom on average, and a compound carries its elements' errors in proportion.", "The states at the Fermi level are averaged over about 0.1 eV.", "A label such as Ca1 counts that element's sites, in the structure's order.", "The formation energy is relative to fcc Ca, fcc Pd (ferromagnetic in r²SCAN, unlike the real metal; the moments lower that metal by about 10 meV per Pd atom) and grey Sn.", "Our list of phases has no other structure of this formula, so none was compared.", "r²SCAN puts grey tin, the reference for Sn, about 0.1 eV per atom too far below white tin, the metal (against the real difference in Mehl et al., arXiv:2010.07168). So a metal's formation energy can be about 0.1 eV too high for each Sn atom, as our fit to measured intermetallics also finds, with a wide scatter. That changes its energy above the hull only where elemental Sn is a competing phase."], "structure": {"cell": {"a": 11.105, "b": 4.765, "c": 8.998, "beta": 107.33}, "sites": [["Ca", "2a", 0, 0, 0], ["Ca", "4i", 0.3743, 0, 0.3131], ["Pd", "4i", 0.3282, 0, 0.6537], ["Sn", "4i", 0.1008, 0, 0.4138], ["Sn", "4i", 0.2847, 0, 0.9252]], "relaxed_in": "r²SCAN", "before_relaxation": {"source": "a calculated one from the Alexandria database", "space_group": "C2/m", "cell": {"a": 11.112, "b": 4.831, "c": 9.017, "beta": 108}, "sites": [["Ca", "2a", 0, 0, 0], ["Ca", "4i", 0.3728, 0, 0.3141], ["Pd", "4i", 0.3305, 0, 0.6544], ["Sn", "4i", 0.0985, 0, 0.4114], ["Sn", "4i", 0.2837, 0, 0.9252]]}}, "values": {"formation_energy_eV_per_atom": -0.729, "energy_above_hull_meV_per_atom": 25, "cohesive_energy_eV_per_atom": 3.78, "band_gap_eV": 0.0, "states_at_fermi_level_per_eV_per_atom": 0.45, "unenhanced_sommerfeld_coefficient_mJ_per_K2_per_mol_of_atoms": 1.06, "density_g_per_cm3": 5.9, "volume_Å3_per_atom": 25.25, "magnetic_order": "none", "formation_energy_with_spin_orbit_eV_per_atom": -0.728, "band_gap_with_spin_orbit_eV": 0.0, "states_at_fermi_level_with_spin_orbit_per_eV_per_atom": 0.45, "dimensions_of_bonding": 3, "is_polar": false, "nearest_neighbours_Å": {"Pd–Sn": 2.63, "Ca–Pd": 3.23, "Ca–Sn": 3.3}, "neighbours": {"Ca1": "8 Sn (4 at 3.30, 2 at 3.42 and 2 at 3.55 Å)", "Ca2": "4 Pd (1 at 3.23, 1 at 3.25 and 2 at 3.35 Å), 8 Sn at 3.33 to 3.42 Å and 1 Ca at 3.68 Å", "Pd": "4 Sn (1 at 2.63, 2 at 2.64 and 1 at 2.79 Å) and 4 Ca (1 at 3.23, 1 at 3.25 and 2 at 3.35 Å)", "Sn1": "3 Pd (2 at 2.64 and 1 at 2.79 Å), 1 Sn at 3.08 Å and 6 Ca at 3.37 to 3.55 Å", "Sn2": "1 Pd at 2.63 Å, 2 Sn at 2.95 Å and 6 Ca at 3.30 to 3.42 Å"}, "shortest_distances_of_other_pairs_Å": {"Pd–Pd": 3.67}, "lowest_mixture_of_other_formulas": [{"formula": "CaPdSn2", "space_group": "Cmcm", "share_of_atoms": 0.444, "formation_energy_eV_per_atom": -0.685, "structure_is_from": "the Materials Project"}, {"formula": "Ca3PdSn3", "space_group": "C2/m", "share_of_atoms": 0.389, "formation_energy_eV_per_atom": -0.795, "structure_is_from": "Alexandria"}, {"formula": "CaPdSn", "space_group": "Pnma", "share_of_atoms": 0.167, "formation_energy_eV_per_atom": -0.843, "structure_is_from": "the Materials Project"}], "energy_above_that_mixture_meV_per_atom": 25}, "notes_on_the_results": {"notes": ["DFT reaches this structure both by itself and after a learned potential has taken the relaxation's first steps. No distortion of lower symmetry was looked for, except any that an order of spins or orbitals brings, so the crystal may be unstable against one.", "No moments survive from a start with parallel spins."]}, "run_times": {"relaxation_and_ground_state": ["The learned potential PET-MAD, first guess at the structure, which DFT may not use (9 atoms): 12 s on 4 vCPUs (AMD EPYC).", "r²SCAN single point, 3 runs (9 atoms): from 13 s (50 k-points, spin-polarised) to 14 s (180 k-points, light settings) on 4 vCPUs (AMD EPYC), summing to 41 s.", "r²SCAN single point, 2 runs (9 atoms): 12 s (180 k-points, spin-polarised, light settings) and 13 s (450 k-points) on 16 vCPUs (AMD EPYC).", "r²SCAN relaxation, 2 runs (9 atoms): 7 s (72 k-points, 4 steps) and 20 s (192 k-points, 8 steps) on 16 vCPUs (AMD EPYC).", "r²SCAN single point with band energies (9 atoms, 240 k-points, bands at 282 k-points): 25 s on 16 vCPUs (AMD EPYC).", "r²SCAN single point with density of states (9 atoms, 100 k-points, 800-point k-mesh for the density of states): 18 s on 16 vCPUs (AMD EPYC).", "r²SCAN+SOC single point with density of states (9 atoms, 100 k-points, 800-point k-mesh for the density of states): 44 s on 16 vCPUs (AMD EPYC).", "Together these used 41 vCPU-minutes."]}}